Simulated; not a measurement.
{"formula": "Cu3Nb2O8", "space_group": "P-1", "property": "vacancy", "of": {"defect": "O vacancy", "charge": 0}, "method": {"name": "r²SCAN supercell, relaxed in a fixed cell", "program": "dft", "known_error": "In 25 pure metals the vacancy's energy was 0.3 eV from the measured one on average and up to 1.1 eV off, and O's in twelve oxides 0.8 eV and up to 1.9; no alloy or metallic compound was checked, and of magnetic compounds only two oxides, whose O vacancies were 0.3 and 0.9 eV too high."}, "notes": ["Only the neutral defect was calculated, though in a crystal with a gap a charged one may cost less.", "An element's sites are numbered in the order in which the structure lists them.", "The remaining notes are on the crystal's structure and ground state.", "A crystal with this formula and space group has been made, but this one began from another, predicted structure, and needn't have the same arrangement of atoms.", "r²SCAN can choose the wrong magnetic order, or give one to a crystal that really has none."], "caution": "Some of these results are doubtful; see the notes after them.", "values": {"formation_energy_with_its_atom_put_in_its_element_eV": null, "element_as": null, "change_of_net_moment_muB": null}, "structure": {"cell": {"a": 5.714, "b": 5.289, "c": 6.477, "alpha": 79.1, "beta": 95.11, "gamma": 65.28}, "sites": [["Cu", "1a", 0, 0, 0], ["Cu", "2i", 0.2697, 0.154, 0.3383], ["Nb", "2i", 0.3623, 0.367, 0.8364], ["O", "2i", 0.0984, 0.6996, 0.6807], ["O", "2i", 0.2457, 0.1456, 0.0383], ["O", "2i", 0.314, 0.6083, 0.1068], ["O", "2i", 0.3866, 0.1655, 0.6195]], "relaxed_in": "r²SCAN", "starting_structure": "a calculated one from the Open Quantum Materials Database"}, "ground_state": {"method": "r²SCAN", "program": "dft", "energy_above_hull_meV_per_atom": 89, "magnetic_order": "antiferromagnetic"}, "notes_on_the_results": {"notes": ["Those differ slightly, which adds to the error of any difference between the runs, and can by itself fail a check.", "Its energy isn't settled. Of the 64 atoms over 5.1 Å away, it moves 1 by more than the 0.5 Å that is allowed. The largest such move is O's 0.68 Å, so the supercell may be too small for it, or the crystal unstable. In a supercell of 104 atoms that repeats every 10.6 Å, the calculation gave 2.74 eV for the vacancy on O1, against O₂ molecules. The cell's net moment changed by 2.00 μB. A lone vacancy's energy in this crystal may be very different, so nothing here counts as a value. A learned potential (PET-OMat) gave DFT its first guess.", "The remaining notes are on the crystal's structure and ground state.", "The crystal's relaxation moved far from the starting structure.", "Another structure of this formula, one from the Materials Project in space group P-1 too but with its atoms arranged differently, lies 60 meV per atom below the crystal.", "Without a U, the gap in r²SCAN of a compound with moments on an open d shell can be several times too narrow."]}, "run_times": {"this_property": ["The learned potential PET-OMat, relaxations of a supercell with a vacancy (103 atoms, 4 defect positions): 6.0 min on 16 vCPUs (AMD EPYC).", "r²SCAN relaxation in a fixed cell, 3 runs (103 atoms, 4 k-points, spin-polarised): from 30 min (10 steps) to 71 min (23 steps) on 16 vCPUs (Intel Xeon), summing to 2.7 h.", "r²SCAN single point, 19 runs (spin-polarised): from 14 s (26 atoms, 16 k-points) to 2.4 min (103 atoms, 12 k-points) on 16 vCPUs, summing to 26 min.", "r²SCAN relaxation in a fixed cell, 11 runs (4 k-points, spin-polarised): from 2.1 min (103 atoms, 8 steps) to 5.7 min (103 atoms, 12 steps) on 16 vCPUs (Intel Xeon), summing to 41 min.", "r²SCAN single point (103 atoms, 4 k-points, spin-polarised): 4.5 min on 16 vCPUs (Intel Xeon).", "Together these used 64 vCPU-hours.", "Its runs, timed or not, include those on the perfect crystal, but not any shared ones behind its element's energy."]}}